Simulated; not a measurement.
{"formula": "BiPO4", "space_group": "P2_1/c", "property": "point defect", "of": {"defect": "interstitial Li"}, "method": {"name": "r²SCAN supercell at one k-point, searched from several starting structures in PBEsol, corrected for its size, and set against HSE06's band edges", "program": "VASP 6.6.1, with our DFT code for the band edges and the permittivity, and pydefect 0.10.1 for the correction"}, "notes": ["Charges from +1 to −1 were calculated, in a supercell of 72 atoms whose images lie 9.5 Å apart. There, at one mean-value k-point, away from Γ, VASP relaxed seven defect structures with PBEsol, and then, with r²SCAN, the best at each charge that the defect held. A relaxation stops, often at its first step in the second functional, once it is predicted to gain under 4 meV more in the first or 8 meV in the second, and that gain is counted. One that runs out of steps may have up to 50 meV left. The size correction (after Kumagai and Oba) uses a static permittivity of 21 to 72 by axis.", "Only its likeliest places were calculated, so a lower one may have been missed. Only the nearest neighbours are listed, so longer bonds may be left out. In such a compound of Bi, HSE06's gap may be too wide as well as too narrow, and the levels' depths err with it. The edges' error also passes into the formation energies of charged states, and of those with a shallow or localised carrier.", "The remaining notes are on the crystal's structure and ground state.", "With spin–orbit coupling a gap in r²SCAN is usually too narrow, so it needn't be nearer the real one than the gap without."], "caution": "Some of these results are doubtful; see the notes after them.", "values": {"host_band_gap_eV": 5.33, "stable_charges": [1, 0], "further_charges_may_be_stable": true, "transition_levels": [{"charges": "+1/0", "above_valence_band_eV": 4.61, "below_conduction_band_eV": 0.72, "kind": "electron localised at the defect"}], "formation_energy_with_fermi_level_at_valence_band_top_eV": {"+1": -2.42, "0": 2.19}, "formation_energy_with_fermi_level_in_mid_gap_eV": 0.25, "growth_for_these_energies": {"favours_the_defect": "most", "chemical_potentials_from_elements_at_0_K_eV": {"Li": -2.72}, "in_equilibrium_with": ["elemental Bi", "solid Li₃PO₄ from the Materials Project"]}, "unpaired_electrons": {"+1": 0, "0": 1}, "capture_of_a_carrier": {"charge_before": 0, "captures": "hole", "zero_phonon_line_eV": 4.6, "relaxation_energy_eV": 1.45, "mean_phonon_energy_meV": 50, "huang_rhys_factor": 29.1, "classical_barrier_to_nonradiative_capture_eV": 1.73, "emission_peak_if_radiative_eV": 3.16, "emission_width_at_300_K_eV": 0.73}}, "structure": {"cell": {"a": 6.486, "b": 6.966, "c": 8.172, "beta": 126.43}, "sites": [["Bi", "4e", 0.1979, 0.1429, 0.2858], ["P", "4e", 0.315, 0.6623, 0.2018], ["O", "4e", 0.1418, 0.6577, 0.6233], ["O", "4e", 0.1814, 0.5067, 0.2393], ["O", "4e", 0.3542, 0.6014, 0.0376], ["O", "4e", 0.4072, 0.2042, 0.1155]], "relaxed_in": "r²SCAN", "starting_structure": "a calculated one from the Materials Project"}, "ground_state": {"method": "r²SCAN", "program": "our DFT code", "energy_above_hull_meV_per_atom": 0, "magnetic_order": "none"}, "notes_on_the_results": {"notes": ["Aligned by the mean electrostatic potential, HSE06's valence-band top lies 0.70 eV below r²SCAN's, and its conduction-band bottom 0.23 eV above r²SCAN's, whose gap is 4.40 eV with the supercell's settings. These values leave out spin–orbit coupling, which narrows the ground state's gap by 0.70 eV. Unless it is said below, a deep level stays put while those edges move, so its depth changes by that edge's shift.", "At the level (+1/0) the electron is localised on a single Bi (one with 7 O neighbours). Its energy is taken from the orbital that it fills, in the distorted cell with that orbital empty, since r²SCAN would spread it out, and moves with the conduction-band bottom from r²SCAN to HSE06.", "At a charge of +1, it has 4 O at 1.89 to 2.17 Å. At a charge of −1, it has 3 O at 1.86 to 2.04 Å, and 2 O atoms have moved 0.8 to 1.0 Å off their sites. At a charge of 0 the defect has the localised electron. 71% of its orbital is on one Bi, with 6% on one O nearby. The Bi's 7 bonds to O, of 2.33 to 2.58 Å, change by between −0.10 and +0.48 Å.", "From its element at 0 K, whatever else that would form, it costs 2.72 eV less.", "At a charge of 0 the defect can capture a hole from the valence-band top, which frees 4.60 eV. The atoms then move, by 5.1 amu^½ Å in mass-weighted distance, and give 1.45 eV to phonons, so the emission peaks at 3.16 eV. Of that relaxation, 0.40 eV is the correction for the cell's size, mostly for the ions' polarisation beyond it. The motion and its forces are only those within the cell. By the forces that set off that motion, the phonons' mean energy is 50 meV, and so the Huang–Rhys factor is 29. That makes the band 0.63 eV wide at half its height in the cold, and 0.73 eV at 300 K. The two states' parabolas cross 1.7 eV up, which is the classical barrier to capture without light. Any error in HSE06's gap passes into these energies. Stiff modes rule the phonons' mean energy, so the Huang–Rhys factor is a lower bound. The hole is taken from its band's edge, though by this method it first traps itself in this crystal, by 0.67 eV, which would lower the zero-phonon line by as much. In our tests in GaN, this method's emission peaks were 0.15 to 0.9 eV too low.", "At a charge of −1 the defect has more electrons than its kind usually holds. The extra electrons may be trapped on the host's atoms beside it, and no run shows whether they would be lower if trapped far away.", "A charge more negative than 0 would be unusual for this defect, and isn't counted. By this method an electron also traps itself in the perfect crystal, by 0.56 eV, so no more than the rest of its depth binds it to the defect. Whether a charge more negative than 0 is stable isn't known, since that turns on an energy that this method can't give.", "These numbers aren't settled, and are only for information. With the Fermi level at the valence-band top, the formation energy came out at 7.21 eV at a charge of −1. Counted from the valence-band top, the runs put the level (0/−1) at 5.02 eV.", "O₂ is taken as no richer than at 1000 K and 1 bar, and all else is at 0 K. With the Fermi level less than 2.42 eV above the valence-band top its energy is below zero, so it would form until it had pushed the Fermi level back.", "The remaining notes are on the crystal's structure and ground state.", "Without spin–orbit coupling, a wide gap in r²SCAN of an oxide of Bi is typically within about 10% of the measured edge of absorption."], "on_the_method": {"known_error": "This sort of defect wasn't checked systematically, but donors' levels deeper than 0.1 eV were 0.4 eV from measured ones on average, and anion vacancies' 0.6 eV; formation energies were 0.5 eV off for Schottky and Frenkel pairs, nearly all in halides, and a like calculation of neutral oxygen vacancies was 0.8 eV off."}}, "run_times": {"this_property": ["Our DFT code, r²SCAN single point (24 atoms, 36 k-points): 11 s on 4 vCPUs (AMD EPYC).", "Our DFT code, HSE06 single point with band energies (24 atoms, 3×3×3 k-mesh, bands at 4 k-points): 81 s on 16 vCPUs (Intel Xeon).", "Our DFT code, r²SCAN single point with band energies (24 atoms, 72 k-points, bands at 4 k-points): 9 s on 16 vCPUs (Intel Xeon).", "Our DFT code, r²SCAN DFPT Γ-point phonons, permittivity and Born charges with their ground state (24 atoms, 36 k-points, further k-points of its own for the field's response): 58 s on 16 vCPUs (AMD EPYC).", "pydefect, finite-size charge corrections, 16 runs: 2 to 7 s each on 4 vCPUs, summing to 52 s.", "Its runs, timed or not, include those on the perfect crystal, and any on an element, but not those behind its hull of competing phases."]}}